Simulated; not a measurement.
{"formula": "Na8I3Br4", "space_group": "C2/m", "property": "Bader charges", "method": {"name": "r²SCAN+rVV10, with Bader's analysis of the density", "program": "our DFT code", "known_error": "In our tests on over 100 crystals, our DFT code's and VASP's mean charges of an element differed by 0.01 e in the median, and by about 0.3 e at most, in perchlorates, where our DFT code's match a calculation with all the electrons."}, "notes": ["A Bader charge is not an oxidation state: in a salt it's usually smaller, and in an alloy it also counts how the atoms share the space.", "Our own script averages the atoms' charges, and gives any maximum of the density on a bond between two like atoms of a non-metal or metalloid to those atoms.", "Electrons between the atoms, as in an electride, count as an atom's unless the density has a maximum there.", "The values leave out spin–orbit coupling.", "The remaining notes are on the crystal's structure and ground state.", "Without a U, r²SCAN+rVV10 can turn an insulating oxide or halide with moments into a metal.", "r²SCAN+rVV10 can give a metal moments that are too large, or that the real one lacks, and can choose the wrong order."], "caution": "The crystal's structure or ground state is in some doubt; see the notes after the results.", "values": {"mean_charges_e": {"Na": 0.86, "I": -0.9, "Br": -0.91}, "mean_basin_volumes_Å3": {"Na": 10.7, "I": 54.6, "Br": 46.1}, "electrons_outside_the_atoms_per_formula_unit": 0.52}, "structure": {"cell": {"a": 12.231, "b": 12.257, "c": 8.643, "beta": 134.83}, "sites": [["Na", "4g", 0, 0.257, 0], ["Na", "4h", 0, 0.2507, 0.5], ["Na", "4i", 0.2563, 0, 0.0001], ["Na", "4i", 0.2579, 0, 0.5139], ["I", "2a", 0, 0, 0], ["I", "4f", 0.25, 0.25, 0.5], ["Br", "2b", 0, 0.5, 0], ["Br", "2d", 0, 0.5, 0.5], ["Br", "4e", 0.25, 0.25, 0]], "relaxed_in": "r²SCAN+rVV10", "starting_structure": "a calculated one from the Alexandria database"}, "ground_state": {"method": "r²SCAN+rVV10", "program": "our DFT code", "energy_above_hull_meV_per_atom": 75, "magnetic_order": "ferromagnetic", "kind_of_order_is_decided_in_this_method": false}, "notes_on_the_results": {"notes": ["The density has maxima away from the nuclei, whose 0.52 electrons per formula unit belong to no atom.", "The basins leave out 6% of the cell, where the density is under 0.001 electrons per bohr³ or belongs to no atom.", "The remaining notes are on the crystal's structure and ground state.", "The magnetic order is undecided, since no order with opposed spins was tried."]}, "run_times": {"this_property": ["Our DFT code, r²SCAN+rVV10 single point with Bader charges (15 atoms, 192 k-points, spin-polarised): 3.1 min on 16 vCPUs (Intel Xeon)."]}}